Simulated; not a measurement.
{"formula": "CuSc5S8", "space_group": "F-43m", "property": "infrared spectrum", "method": {"name": "r²SCAN, from the harmonic vibrations at Γ and the Born charges", "program": "dft", "known_error": "In our tests of r²SCAN on 200 measured infrared and Raman lines of 41 crystals, half of the frequencies were within 1.6% and nine in ten within 7%, soft ones worst, but no intensity was compared with a measurement."}, "notes": ["By symmetry, the optical modes are 3A1 + 3E, seen in Raman spectra alone; 7T2, seen in both Raman and infrared spectra; and 3T1, seen in neither.", "Only a few kinds of bond are examined in naming a mode's motion, so it may also stretch others.", "The lines are at their harmonic, transverse frequencies. Stability away from Γ wasn't calculated. Intensities are areas, averaged over directions and for a mole of the formula as it's written. A relative one has the largest as 100, and is null where symmetry forbids the line. Only the main shares of the kinetic energy are given.", "The remaining notes are on the crystal's structure and ground state.", "r²SCAN puts Cu's and Ag's filled d levels too high, so such a compound's gap is typically 0.6 to 1.1 eV too narrow, and can close."], "structure": {"cell": {"a": 10.577}, "sites": [["Cu", "4a", 0, 0, 0], ["Sc", "4c", 0.25, 0.25, 0.25], ["Sc", "16e", 0.6304, 0.6304, 0.6304], ["S", "16e", 0.3832, 0.3832, 0.3832], ["S", "16e", 0.8715, 0.8715, 0.8715]], "relaxed_in": "r²SCAN", "starting_structure": "a calculated one from the Alexandria database"}, "values": {"infrared_active_lines": 7, "strongest_line_cm-1": 238, "its_intensity_km_per_mol": 4887, "total_intensity_km_per_mol": 8943, "highest_polar_longitudinal_frequency_cm-1": 406, "lines": [{"frequency_cm-1": 98, "symmetry": "T1", "relative_intensity": null, "raman_active": false, "kinetic_energy": "Sc 60%, S 40%"}, {"frequency_cm-1": 104, "symmetry": "T2", "relative_intensity": 0, "raman_active": true, "kinetic_energy": "Cu 80%"}, {"frequency_cm-1": 131, "symmetry": "T2", "relative_intensity": 0, "raman_active": true, "kinetic_energy": "Sc 58%, S 39%"}, {"frequency_cm-1": 154, "symmetry": "E", "relative_intensity": null, "raman_active": true, "kinetic_energy": "Sc 77%, S 23%"}, {"frequency_cm-1": 200, "symmetry": "T1", "relative_intensity": null, "raman_active": false, "kinetic_energy": "S 99%"}, {"frequency_cm-1": 209, "symmetry": "E", "relative_intensity": null, "raman_active": true, "kinetic_energy": "S 100%"}, {"frequency_cm-1": 222, "symmetry": "T2", "relative_intensity": 8, "raman_active": true, "kinetic_energy": "S 68%, Sc 28%"}, {"frequency_cm-1": 238, "symmetry": "T2", "relative_intensity": 100, "raman_active": true, "kinetic_energy": "Sc 61%, S 38%", "motion": "stretches Sc–S"}, {"frequency_cm-1": 240, "symmetry": "T1", "relative_intensity": null, "raman_active": false, "kinetic_energy": "S 61%, Sc 39%", "motion": "stretches Sc–S"}, {"frequency_cm-1": 266, "symmetry": "E", "relative_intensity": null, "raman_active": true, "kinetic_energy": "S 77%, Sc 23%", "motion": "stretches Sc–S"}, {"frequency_cm-1": 280, "symmetry": "T2", "relative_intensity": 0, "raman_active": true, "kinetic_energy": "S 90%"}, {"frequency_cm-1": 292, "symmetry": "A1", "relative_intensity": null, "raman_active": true, "kinetic_energy": "Sc 55%, S 45%"}, {"frequency_cm-1": 342, "symmetry": "T2", "relative_intensity": 49, "raman_active": true, "kinetic_energy": "Sc 51%, S 49%", "motion": "stretches Sc–S"}, {"frequency_cm-1": 354, "symmetry": "T2", "relative_intensity": 24, "raman_active": true, "kinetic_energy": "S 57%, Sc 43%", "motion": "stretches Sc–S"}, {"frequency_cm-1": 361, "symmetry": "A1", "relative_intensity": null, "raman_active": true, "kinetic_energy": "S 72%, Sc 28%", "motion": "stretches Sc–S"}, {"frequency_cm-1": 380, "symmetry": "A1", "relative_intensity": null, "raman_active": true, "kinetic_energy": "S 83%, Sc 17%", "motion": "stretches Sc–S"}]}, "ground_state": {"method": "r²SCAN", "program": "dft", "energy_above_hull_meV_per_atom": 40, "magnetic_order": "none"}, "notes_on_the_results": {"notes": ["The Born charges, as means over directions and each element's atoms, are 0.96 for Cu, 3.68 for Sc and −2.42 for S. A line's dipole needn't follow from the mean Born charges, since their principal values run from −3.35 to −2.08 for S. A flat surface's strongest phonon polariton, at which the permittivity is −1, lies at 398 cm⁻¹, and most of its motion is that of lines of higher frequency than the one at 238 cm⁻¹."]}, "run_times": {"this_property": ["r²SCAN DFPT Γ-point phonons, permittivity and Born charges with their ground state (14 atoms, 5×5×5 k-mesh, further k-points of its own for the field's response): 3.1 min on 4 vCPUs (Intel Xeon 6975P-C)."]}}